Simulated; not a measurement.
{"formula": "VMoNi14", "space_group": "P4/mmm", "property": "magnetic ground state among collinear orders", "method": {"name": "r²SCAN", "program": "dft", "known_error": "On metals of V to Ni other than oxides and halides in our tests, it told rightly whether a magnet has a net moment or is an antiferromagnet in 82 of 96, made strong magnets' net moments 14% too large on average, and gave moments to 13 of 22 that have no magnetic order. Its competing phases and elements may have used any of our builds. Put on one zero, their energies agreed within 0.13 meV per atom in nine of ten, but about one magnetic run in fifty ended in another state."}, "notes": ["The moments are spins alone, and a site's is that within a sphere whose radius is about 0.4 of its atom's shortest bond.", "A label such as Ni1 counts that element's sites, in the structure's order.", "Plain r²SCAN's moments in the antiferromagnetic metals that we tested were about right where the measured ones are large, but 1 to 2 μB too high where those are about 2 μB or less. Plain r²SCAN also gives moments, small or large, to many metals that have no magnetic order."], "caution": "Some of these results are doubtful; see the notes after them.", "values": {"magnetic_order": "antiferromagnetic", "kind_of_order_is_decided_in_this_method": false, "net_moment_μB_per_formula_unit": 0.0, "site_moments_μB": {"Ni1": [0.74, -0.74], "Ni2": [0.79, -0.79], "Ni3": [0.67, -0.67], "Ni5": [0.37, -0.37]}, "list_of_orders": [{"order": "the ground state's order (spins opposed in none of the Ni2–Ni3 pairs at 2.50 Å, none of the Ni5–Ni5 pairs at 3.46 Å, half at 3.51 Å, none of the Ni1–Ni2 pairs at 3.53 Å, none of the Ni5–Ni5 pairs at 3.53 Å and all of the Ni1–Ni1 pairs at 6.96 Å)", "energy_meV_per_magnetic_atom": -1.3}, {"order": "spins opposed in all of the Ni5–V pairs at 2.48 Å, none of the Ni2–Ni3 pairs at 2.50 Å, none of the Ni5–Ni5 pairs at 3.46 Å, none at 3.51 Å, none of the Ni1–Ni2 pairs at 3.53 Å, none of the Ni5–Ni5 pairs at 3.53 Å and none of the Ni1–Ni1 pairs at 6.96 Å (0.5 μB on V)", "energy_meV_per_magnetic_atom": 0}, {"order": "spins opposed in half of the Ni1–Ni2 pairs at 3.53 Å and all of the Ni1–Ni1 pairs at 6.96 Å (0.8 μB on only 1/6 of the Ni)", "energy_meV_per_magnetic_atom": 26}]}, "structure": {"cell": {"a": 4.988, "c": 6.993}, "sites": [["V", "1a", 0, 0, 0], ["Mo", "1c", 0.5, 0.5, 0], ["Ni", "1b", 0, 0, 0.5], ["Ni", "1d", 0.5, 0.5, 0.5], ["Ni", "2e", 0, 0.5, 0.5], ["Ni", "2f", 0, 0.5, 0], ["Ni", "8r", 0.2478, 0.2478, 0.2518]], "relaxed_in": "r²SCAN", "starting_structure": "a calculated one from the Alexandria database"}, "ground_state": {"method": "r²SCAN", "program": "dft", "energy_above_hull_meV_per_atom": 33}, "notes_on_the_results": {"notes": ["By their coarse meshes of k-points, the list's energies can be several meV off.", "The magnetic order is undecided, since the lowest states are too close to rank with confidence. One of them has a net moment of 4.0 μB per formula unit, and the values are for another. Spins are parallel out to 5.58 Å, and opposed in all of the Ni1–Ni1 pairs at 6.99 Å and in all of the Ni2–Ni2 pairs at 6.99 Å. That leaves out the Ni atoms with smaller moments. The spins form alternating (001) layers, 7.0 Å apart.", "This is the lowest state found from 20 collinear starts. The list's distances and energies, per magnetic atom, are from rougher runs with fewer k-points, on the structure relaxed from parallel spins. With the two compared states relaxed and with the full k-points, this state lies 1.3 meV per magnetic atom below the state that parallel spins led to. Some spins of a parallel start turned over by themselves, so there is no relaxed parallel state to compare with. The list leaves out further states, from +28 up. The atoms that count as magnetic here are 2/7 of the Ni."]}}